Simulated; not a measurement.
{"material": "ScZn₁₂ on 4H-SiC(0001)", "family": "contacts to silicon carbide", "design": {"semiconductor": "4H-SiC", "face": "(0001)", "contact": "ScZn12"}, "name": "ScZn₁₂ on 4H-SiC(0001)", "semiconductor": "4H-SiC", "semiconductor_face": "(0001)", "contact": "ScZn12", "contact_structure": "relaxed from COD 1527690", "contact_space_group": "I4/mmm", "spin": "none, so any magnetic order is left out", "terminating_element": null, "segregated_element": null, "method": "Periodic cells of alternating semiconductor and contact, each with two interfaces and its own orientation of the contact, which takes the strain. The learned potential PET-MAD chose each cell's endings and arrangement. Our DFT code then relaxed all but the semiconductor's middle in r²SCAN (PAW, 480 eV). A barrier joins r²SCAN's Fermi level to the bulk's HSE06 band edges through the electrostatic potential in that middle, with spin–orbit coupling in the valence edge. It is the named face's, and the interface energy is the mean of that face's and the opposite one's. The interface energy is against the bulk semiconductor and the strained contact, whose strain energy is the learned potential's, at the chemical potentials given, which are in the middle of any range that is left free, and against the pure element for any added atoms. That with no reservoir has each cell at the potentials that favour it least, of those that the two crystals allow. A relaxation has settled once its forces are under 0.12 eV/Å and the next step promises under 0.03 eV, or once they are under 0.35 eV/Å and two steps have gained under 0.03 eV.", "check_against_measurements": {"summary": "This method failed its comparison with measurements on such contacts. Against 8 published barriers of cleanly laid or reacted contacts on bare 6H-SiC, it was 0.39 eV off (root mean square), and 0.18 eV too high on average. Seven more, on oxygen-covered 3C-SiC, were 0.71 eV too low. Over all 15, the difference between two contacts was 0.51 eV off, which is worse than the 0.41 eV of predicting none, and had the right sign in only 12 of 23 pairs that differ by 0.2 eV or more. Most compounds, and interface energies, are unchecked. The calculated gaps are 0.11 to 0.14 eV under the measured ones in Hara's thesis (Kyoto University). So these values are this method's, and aren't known to be a real contact's.", "properties": {}}, "notes": ["on this polar face the barrier is rough, as the potential's slope in the semiconductor's middle is followed in a straight line to the face", "every interface is clean and at 0 K; the search lets the outer 3 to 4 Å of each crystal mix, which for a reactive metal can take up most or all of the contact, as that may be only 11 Å thick", "the search is short and can miss the lowest arrangement, and the barriers have no image lowering or band bending", "the k-mesh is shifted to leave out the zone's centre, so states at a band's very edge aren't sampled; a negative barrier means that the Fermi level lies in the band, and its size is rough", "VASP supplied the band edges' small steps from the k-mesh to the true extrema, and the spin–orbit shift", "the search could add or remove outer atoms, so the element that meets the contact needn't be the one that usually ends this face"], "electron_barrier_eV": 1.53, "hole_barrier_eV": 1.6, "hse06_band_gap_eV": 3.14, "interface_energy_J_per_m2": 1.64, "interface_energy_with_no_reservoir_J_per_m2": 1.94, "values_are": "means over the cells", "cells_without_a_result": 0, "barrier_standard_error_eV": 0.19, "barrier_standard_error_is": "from the 0.27 eV by which such a contact's cells usually scatter", "chemical_potentials_against_the_elements_eV": {"Si": -0.36, "C": -0.36, "Sc": -1.1, "Zn": -0.09}, "cells": [{"contact_face": "(110)", "contact_strains_percent": [4.7, 0.4], "area_angstrom2": 65.5, "formula": "C72Sc7Si72Zn54", "electron_barrier_eV": 1.64, "hole_barrier_eV": 1.5, "interface_energy_J_per_m2": 1.7, "rough_electron_barrier_at_the_opposite_face_eV": 1.57, "k_mesh": [6, 2, 1], "largest_force_eV_per_angstrom": 0.075, "relaxation_settled": true, "thickest_mixed_layer_angstrom": 0.0, "contact_atoms": 61, "contact_atoms_over_3.6_angstrom_from_the_semiconductors": 45, "structure_from_the_learned_potential": {"lattice_angstrom": [[0.0, 5.327, 0.0], [-12.303, 0.0, 0.0], [0.101, -0.819, 37.383]], "species": ["Zn", "Zn", "Zn", "Zn", "Zn", "Zn", "Zn", "Zn", "Zn", "Zn", "Zn", "Zn", "Zn", "Zn", "Sc", "Zn", "Sc", "Zn", "Sc", "C", "C", "C", "C", "C", "C", "C", "C", "Si", "Si", "Si", "Si", "Si", "Si", "Si", "Si", "C", "C", "C", "C", "C", "C", "C", "C", "Si", "Si", "Si", "Si", "Si", "Si", "Si", "Si", "C", "C", "C", "C", "C", "C", "C", "C", "Si", "Si", "Si", "Si", "Si", "Si", "Si", "Si", "C", "C", "C", "C", "C", "C", "C", "C", "Si", "Si", "Si", "Si", "Si", "Si", "Si", "Si", "C", "C", "C", "C", "C", "C", "C", "C", "Si", "Si", "Si", "Si", "Si", "Si", "Si", "Si", "C", "C", "C", "C", "C", "C", "C", "C", "Si", "Si", "Si", "Si", "Si", "Si", "Si", "Si", "C", "C", "C", "C", "C", "C", "C", "C", "Si", "Si", "Si", "Si", "Si", "Si", "Si", "Si", "C", "C", "C", "C", "C", "C", "C", "C", "Si", "Si", "Si", "Si", "Si", "Si", "Si", "Si", "C", "C", "C", "C", "C", "C", "C", "C", "Si", "Si", "Si", "Si", "Si", "Si", "Si", "Si", "Zn", "Zn", "Zn", "Zn", "Zn", "Zn", "Sc", "Sc", "Zn", "Zn", "Zn", "Zn", "Zn", "Zn", "Zn", "Zn", "Zn", "Zn", "Zn", "Zn", "Zn", "Zn", "Zn", "Zn", "Zn", "Zn", "Zn", "Zn", "Sc", "Sc", "Zn", "Zn", "Zn", "Zn", "Zn", "Zn", "Zn", "Zn", "Zn", "Zn", "Zn", "Zn"], "cartesian_positions_angstrom": [[-7.03, 2.558, -15.51], [-0.655, 2.302, -15.442], [-7.065, 5.182, -15.443], [-0.943, 4.988, -14.914], [-10.91, 3.921, -14.483], [-9.142, 1.283, -14.5], [-5.094, 1.281, -14.37], [-3.292, 4.727, -14.107], [-2.702, 2.304, -14.096], [-5.809, 3.897, -13.712], [-8.316, 3.789, -13.73], [-11.682, 1.114, -13.648], [-9.82, 5.224, -12.411], [-10.048, 2.551, -12.404], [-0.244, 3.609, -12.165], [-4.302, 2.699, -12.251], [-7.305, 1.194, -12.141], [-4.622, 0.078, -12.046], [-1.723, 0.888, -11.895], [-0.086, 5.26, -10.46], [-9.218, 0.01, -10.438], [-10.772, 2.67, -10.436], [-6.12, 0.054, -10.422], [-1.524, 2.611, -10.424], [-7.658, 2.609, -10.422], [-3.119, 0.033, -10.356], [-4.591, 2.706, -10.267], [-7.671, 4.393, -9.896], [-10.767, 4.444, -9.829], [-9.214, 1.779, -9.805], [-12.266, 1.719, -9.802], [-1.599, 4.375, -9.747], [-6.123, 1.808, -9.712], [-4.633, 4.461, -9.698], [-3.099, 1.811, -9.69], [-7.685, 4.442, -7.936], [-10.773, 4.439, -7.916], [-12.296, 1.756, -7.899], [-9.23, 1.774, -7.898], [-1.554, 4.424, -7.865], [-6.149, 1.78, -7.832], [-4.622, 4.453, -7.824], [-3.065, 1.776, -7.822], [-9.222, 3.553, -7.284], [-12.296, 3.539, -7.266], [-7.695, 0.879, -7.263], [-10.756, 0.88, -7.261], [-1.527, 0.879, -7.238], [-6.17, 3.562, -7.233], [-3.087, 3.553, -7.207], [-4.616, 0.894, -7.204], [-12.3, 3.545, -5.364], [-1.531, 0.884, -5.348], [-9.227, 3.551, -5.372], [-10.764, 0.882, -5.361], [-6.16, 3.557, -5.34], [-7.694, 0.884, -5.358], [-3.076, 3.555, -5.328], [-4.612, 0.894, -5.324], [-10.762, 4.435, -4.735], [-12.297, 1.772, -4.728], [-7.697, 4.441, -4.728], [-9.228, 1.775, -4.736], [-4.619, 4.441, -4.716], [-6.16, 1.777, -4.724], [-1.531, 4.437, -4.723], [-3.071, 1.775, -4.716], [-10.765, 4.44, -2.836], [-12.303, 1.776, -2.836], [-7.69, 4.44, -2.836], [-9.227, 1.776, -2.836], [-4.614, 4.44, -2.836], [-6.152, 1.776, -2.836], [-1.538, 4.44, -2.836], [-3.076, 1.776, -2.836], [-9.227, 5.327, -2.205], [-10.765, 2.664, -2.205], [-6.152, 5.327, -2.205], [-7.69, 2.664, -2.205], [-3.076, 5.327, -2.205], [-4.614, 2.664, -2.205], [0.0, 0.0, -2.205], [-1.538, 2.664, -2.205], [-9.227, 5.327, -0.312], [-10.765, 2.664, -0.312], [-6.152, 5.327, -0.312], [-7.69, 2.664, -0.312], [-3.076, 5.327, -0.312], [-4.614, 2.664, -0.312], [0.0, 0.0, -0.312], [-1.538, 2.664, -0.312], [-10.765, 4.44, 0.312], [-12.303, 1.776, 0.312], [-7.69, 4.44, 0.312], [-9.227, 1.776, 0.312], [-4.614, 4.44, 0.312], [-6.152, 1.776, 0.312], [-1.538, 4.44, 0.312], [-3.076, 1.776, 0.312], [-10.765, 4.44, 2.199], [-12.303, 1.776, 2.199], [-7.69, 4.44, 2.199], [-9.227, 1.776, 2.199], [-4.614, 4.44, 2.199], [-6.152, 1.776, 2.199], [-1.538, 4.44, 2.199], [-3.076, 1.776, 2.199], [-12.303, 3.552, 2.83], [-1.538, 0.888, 2.83], [-9.227, 3.552, 2.83], [-10.765, 0.888, 2.83], [-6.152, 3.552, 2.83], [-7.69, 0.888, 2.83], [-3.076, 3.552, 2.83], [-4.614, 0.888, 2.83], [-12.304, 3.554, 4.725], [-1.541, 0.89, 4.729], [-9.223, 3.552, 4.723], [-10.768, 0.888, 4.723], [-6.147, 3.553, 4.729], [-7.687, 0.89, 4.726], [-3.077, 3.553, 4.731], [-4.612, 0.889, 4.731], [-10.762, 4.438, 5.342], [-12.307, 1.779, 5.347], [-7.685, 4.442, 5.347], [-9.23, 1.774, 5.342], [-4.611, 4.442, 5.358], [-6.148, 1.777, 5.353], [-1.54, 4.441, 5.352], [-3.077, 1.778, 5.358], [-10.757, 4.434, 7.229], [-9.234, 1.771, 7.229], [-0.007, 1.78, 7.238], [-7.681, 4.444, 7.238], [-1.538, 4.443, 7.246], [-6.15, 1.779, 7.248], [-3.081, 1.782, 7.257], [-4.608, 4.445, 7.257], [-12.29, 5.327, 7.847], [-7.701, 2.664, 7.849], [-9.223, 5.324, 7.863], [-10.768, 2.66, 7.864], [-1.543, 2.668, 7.878], [-6.145, 5.331, 7.879], [-3.072, 0.009, 7.892], [-4.616, 2.672, 7.894], [-12.271, 5.322, 9.724], [-7.724, 2.658, 9.727], [-9.217, 5.313, 9.759], [-10.778, 2.649, 9.76], [-3.06, 0.015, 9.799], [-1.555, 2.666, 9.793], [-4.63, 2.679, 9.802], [-6.137, 5.33, 9.795], [-1.507, 4.445, 10.394], [-6.182, 1.782, 10.395], [-0.013, 1.764, 10.401], [-7.679, 4.429, 10.401], [-10.746, 4.418, 10.409], [-9.25, 1.754, 10.412], [-3.094, 1.788, 10.472], [-4.594, 4.454, 10.472], [-7.13, 2.927, 12.332], [-0.58, 0.275, 12.336], [-10.297, 4.25, 12.846], [-9.702, 1.587, 12.848], [-4.033, 4.413, 12.896], [-3.642, 1.748, 12.895], [-6.761, 0.268, 13.059], [-0.9, 2.943, 13.065], [-5.505, 2.957, 14.356], [-2.17, 0.285, 14.363], [-11.59, 0.423, 14.428], [-8.407, 3.104, 14.426], [-9.052, 0.31, 15.036], [-2.949, 3.111, 15.08], [-4.719, 0.458, 15.086], [-10.938, 2.967, 15.04], [-6.928, 1.682, 16.017], [-0.758, 4.334, 16.041], [-6.877, 4.339, 16.022], [-0.814, 1.679, 16.022], [-10.888, 0.358, 16.891], [-4.713, 2.945, 16.931], [-2.93, 0.275, 16.94], [-9.107, 2.991, 16.895], [-8.248, 0.345, 17.694], [-2.051, 2.996, 17.811], [-5.557, 0.351, 17.709], [-11.752, 2.978, 17.722], [-6.909, 3.014, 18.988], [-0.743, 0.347, 19.031], [-3.846, 4.283, 19.071], [-10.052, 1.641, 19.022], [-10.001, 4.314, 18.975], [-3.782, 1.634, 19.086], [-5.641, 0.34, 20.242], [-11.8, 3.073, 20.323], [-8.258, 0.344, 20.248], [-2.081, 2.967, 20.509], [-9.092, 2.989, 21.065], [-2.929, 0.201, 21.157], [-4.702, 2.992, 21.208], [-10.868, 0.138, 21.138]]}, "structure_relaxed_in_r2scan": {"lattice_angstrom": [[0.0, 5.327, 0.0], [-12.303, 0.0, 0.0], [0.068, -0.813, 37.492]], "species": ["Zn", "Zn", "Zn", "Zn", "Zn", "Zn", "Zn", "Zn", "Zn", "Zn", "Zn", "Zn", "Zn", "Zn", "Sc", "Zn", "Sc", "Zn", "Sc", "C", "C", "C", "C", "C", "C", "C", "C", "Si", "Si", "Si", "Si", "Si", "Si", "Si", "Si", "C", "C", "C", "C", "C", "C", "C", "C", "Si", "Si", "Si", "Si", "Si", "Si", "Si", "Si", "C", "C", "C", "C", "C", "C", "C", "C", "Si", "Si", "Si", "Si", "Si", "Si", "Si", "Si", "C", "C", "C", "C", "C", "C", "C", "C", "Si", "Si", "Si", "Si", "Si", "Si", "Si", "Si", "C", "C", "C", "C", "C", "C", "C", "C", "Si", "Si", "Si", "Si", "Si", "Si", "Si", "Si", "C", "C", "C", "C", "C", "C", "C", "C", "Si", "Si", "Si", "Si", "Si", "Si", "Si", "Si", "C", "C", "C", "C", "C", "C", "C", "C", "Si", "Si", "Si", "Si", "Si", "Si", "Si", "Si", "C", "C", "C", "C", "C", "C", "C", "C", "Si", "Si", "Si", "Si", "Si", "Si", "Si", "Si", "C", "C", "C", "C", "C", "C", "C", "C", "Si", "Si", "Si", "Si", "Si", "Si", "Si", "Si", "Zn", "Zn", "Zn", "Zn", "Zn", "Zn", "Sc", "Sc", "Zn", "Zn", "Zn", "Zn", "Zn", "Zn", "Zn", "Zn", "Zn", "Zn", "Zn", "Zn", "Zn", "Zn", "Zn", "Zn", "Zn", "Zn", "Zn", "Zn", "Sc", "Sc", "Zn", "Zn", "Zn", "Zn", "Zn", "Zn", "Zn", "Zn", "Zn", "Zn", "Zn", "Zn"], "cartesian_positions_angstrom": [[-7.036, 2.547, -15.55], [-0.662, 2.271, -15.529], [-7.01, 5.183, -15.511], [-0.925, 4.987, -14.918], [-10.885, 3.914, -14.496], [-9.109, 1.234, -14.509], [-5.065, 1.263, -14.366], [-3.274, 4.7, -14.118], [-2.692, 2.28, -14.119], [-5.771, 3.89, -13.778], [-8.33, 3.809, -13.789], [-11.652, 1.158, -13.688], [-9.792, 5.234, -12.402], [-10.01, 2.54, -12.393], [-0.208, 3.607, -12.118], [-4.358, 2.661, -12.265], [-7.26, 1.251, -12.162], [-4.643, 0.041, -12.049], [-1.753, 0.905, -11.863], [-0.091, 5.272, -10.455], [-9.23, 0.017, -10.428], [-10.778, 2.677, -10.434], [-6.119, 0.055, -10.425], [-1.526, 2.622, -10.422], [-7.662, 2.621, -10.409], [-3.119, 0.028, -10.359], [-4.595, 2.704, -10.27], [-7.677, 4.407, -9.885], [-10.766, 4.447, -9.82], [-9.216, 1.785, -9.8], [-12.27, 1.73, -9.79], [-1.596, 4.388, -9.735], [-6.128, 1.81, -9.707], [-4.64, 4.457, -9.695], [-3.11, 1.811, -9.688], [-7.688, 4.443, -7.93], [-10.778, 4.443, -7.909], [-12.302, 1.759, -7.893], [-9.236, 1.777, -7.893], [-1.558, 4.424, -7.858], [-6.151, 1.781, -7.831], [-4.625, 4.453, -7.824], [-3.067, 1.777, -7.823], [-9.226, 3.555, -7.282], [-12.299, 3.543, -7.26], [-7.7, 0.881, -7.261], [-10.759, 0.883, -7.257], [-1.532, 0.881, -7.233], [-6.174, 3.562, -7.233], [-3.091, 3.553, -7.206], [-4.621, 0.894, -7.205], [-12.302, 3.546, -5.36], [-1.534, 0.883, -5.344], [-9.229, 3.555, -5.369], [-10.766, 0.885, -5.357], [-6.161, 3.557, -5.341], [-7.695, 0.886, -5.356], [-3.079, 3.554, -5.327], [-4.614, 0.893, -5.325], [-10.763, 4.438, -4.732], [-12.299, 1.772, -4.726], [-7.697, 4.442, -4.726], [-9.229, 1.778, -4.734], [-4.622, 4.442, -4.715], [-6.16, 1.778, -4.723], [-1.534, 4.436, -4.721], [-3.074, 1.775, -4.715], [-10.765, 4.44, -2.836], [-12.303, 1.776, -2.836], [-7.69, 4.44, -2.836], [-9.227, 1.776, -2.836], [-4.614, 4.44, -2.836], [-6.152, 1.776, -2.836], [-1.538, 4.44, -2.836], [-3.076, 1.776, -2.836], [-9.227, 5.327, -2.205], [-10.765, 2.664, -2.205], [-6.152, 5.327, -2.205], [-7.69, 2.664, -2.205], [-3.076, 5.327, -2.205], [-4.614, 2.664, -2.205], [0.0, 0.0, -2.205], [-1.538, 2.664, -2.205], [-9.227, 5.327, -0.312], [-10.765, 2.664, -0.312], [-6.152, 5.327, -0.312], [-7.69, 2.664, -0.312], [-3.076, 5.327, -0.312], [-4.614, 2.664, -0.312], [0.0, 0.0, -0.312], [-1.538, 2.664, -0.312], [-10.765, 4.44, 0.312], [-12.303, 1.776, 0.312], [-7.69, 4.44, 0.312], [-9.227, 1.776, 0.312], [-4.614, 4.44, 0.312], [-6.152, 1.776, 0.312], [-1.538, 4.44, 0.312], [-3.076, 1.776, 0.312], [-10.765, 4.44, 2.199], [-12.303, 1.776, 2.199], [-7.69, 4.44, 2.199], [-9.227, 1.776, 2.199], [-4.614, 4.44, 2.199], [-6.152, 1.776, 2.199], [-1.538, 4.44, 2.199], [-3.076, 1.776, 2.199], [-12.303, 3.552, 2.83], [-1.538, 0.888, 2.83], [-9.227, 3.552, 2.83], [-10.765, 0.888, 2.83], [-6.152, 3.552, 2.83], [-7.69, 0.888, 2.83], [-3.076, 3.552, 2.83], [-4.614, 0.888, 2.83], [-12.304, 3.552, 4.721], [-1.542, 0.887, 4.725], [-9.223, 3.549, 4.72], [-10.769, 0.885, 4.72], [-6.146, 3.551, 4.725], [-7.688, 0.888, 4.722], [-3.076, 3.549, 4.727], [-4.613, 0.885, 4.727], [-10.761, 4.435, 5.341], [-12.308, 1.777, 5.343], [-7.684, 4.44, 5.344], [-9.231, 1.771, 5.341], [-4.61, 4.438, 5.356], [-6.149, 1.775, 5.35], [-1.54, 4.438, 5.349], [-3.079, 1.774, 5.356], [-10.754, 4.427, 7.223], [-9.237, 1.764, 7.224], [-0.01, 1.774, 7.228], [-7.679, 4.438, 7.229], [-1.537, 4.44, 7.238], [-6.152, 1.776, 7.239], [-3.084, 1.776, 7.252], [-4.604, 4.44, 7.252], [-12.287, 5.322, 7.841], [-7.704, 2.658, 7.843], [-9.218, 5.314, 7.861], [-10.774, 2.65, 7.861], [-1.546, 2.665, 7.87], [-6.142, 5.329, 7.87], [-3.067, 0.003, 7.892], [-4.621, 2.667, 7.892], [-12.262, 5.308, 9.715], [-7.73, 2.645, 9.719], [-9.204, 5.296, 9.758], [-10.788, 2.632, 9.758], [-3.05, 0.004, 9.8], [-1.561, 2.659, 9.778], [-4.639, 2.668, 9.801], [-6.127, 5.322, 9.777], [-1.492, 4.436, 10.398], [-6.195, 1.772, 10.397], [-0.027, 1.75, 10.397], [-7.662, 4.417, 10.399], [-10.736, 4.4, 10.404], [-9.258, 1.736, 10.405], [-3.099, 1.783, 10.457], [-4.591, 4.447, 10.458], [-7.115, 2.946, 12.344], [-0.585, 0.292, 12.347], [-10.351, 4.284, 12.82], [-9.642, 1.618, 12.822], [-4.04, 4.422, 12.867], [-3.623, 1.761, 12.876], [-6.792, 0.292, 13.076], [-0.887, 2.962, 13.073], [-5.475, 2.978, 14.362], [-2.192, 0.31, 14.364], [-11.587, 0.436, 14.434], [-8.406, 3.104, 14.428], [-9.054, 0.325, 15.008], [-2.942, 3.086, 15.085], [-4.729, 0.393, 15.079], [-10.938, 2.988, 15.016], [-6.904, 1.696, 16.035], [-0.777, 4.351, 16.057], [-6.907, 4.351, 16.038], [-0.8, 1.693, 16.033], [-10.891, 0.333, 16.905], [-4.71, 3.0, 16.943], [-2.936, 0.303, 16.948], [-9.107, 2.975, 16.913], [-8.256, 0.374, 17.709], [-2.061, 2.995, 17.815], [-5.548, 0.345, 17.716], [-11.743, 3.01, 17.728], [-6.915, 3.028, 19.012], [-0.746, 0.35, 19.065], [-3.856, 4.287, 19.109], [-10.058, 1.648, 19.06], [-10.008, 4.32, 19.015], [-3.772, 1.638, 19.1], [-5.629, 0.389, 20.287], [-11.788, 3.059, 20.388], [-8.263, 0.34, 20.292], [-2.067, 3.003, 20.535], [-9.096, 3.026, 21.118], [-2.922, 0.204, 21.194], [-4.702, 2.944, 21.253], [-10.878, 0.146, 21.205]]}}, {"contact_face": "(100)", "contact_strains_percent": [6.5, 4.7], "area_angstrom2": 49.2, "formula": "C54Sc5Si54Zn42", "electron_barrier_eV": 1.43, "hole_barrier_eV": 1.71, "interface_energy_J_per_m2": 1.59, "rough_electron_barrier_at_the_opposite_face_eV": 2.02, "k_mesh": [6, 4, 1], "largest_force_eV_per_angstrom": 0.05, "relaxation_settled": true, "thickest_mixed_layer_angstrom": 0.0, "contact_atoms": 47, "contact_atoms_over_3.6_angstrom_from_the_semiconductors": 33, "structure_from_the_learned_potential": {"lattice_angstrom": [[0.0, 5.327, 0.0], [-9.227, 0.0, 0.0], [-1.68, -0.951, 37.973]], "species": ["Sc", "Zn", "Zn", "Zn", "Zn", "Zn", "Zn", "Zn", "Zn", "Zn", "Zn", "Zn", "Sc", "C", "C", "C", "C", "C", "C", "Si", "Si", "Si", "Si", "Si", "Si", "C", "C", "C", "C", "C", "C", "Si", "Si", "Si", "Si", "Si", "Si", "C", "C", "C", "C", "C", "C", "Si", "Si", "Si", "Si", "Si", "Si", "C", "C", "C", "C", "C", "C", "Si", "Si", "Si", "Si", "Si", "Si", "C", "C", "C", "C", "C", "C", "Si", "Si", "Si", "Si", "Si", "Si", "C", "C", "C", "C", "C", "C", "Si", "Si", "Si", "Si", "Si", "Si", "C", "C", "C", "C", "C", "C", "Si", "Si", "Si", "Si", "Si", "Si", "C", "C", "C", "C", "C", "C", "Si", "Si", "Si", "Si", "Si", "Si", "C", "C", "C", "C", "C", "C", "Si", "Si", "Si", "Si", "Si", "Si", "Zn", "Zn", "Zn", "Zn", "Sc", "Zn", "Zn", "Zn", "Zn", "Zn", "Zn", "Zn", "Sc", "Zn", "Zn", "Zn", "Zn", "Zn", "Zn", "Zn", "Zn", "Sc", "Zn", "Zn", "Zn", "Zn", "Zn", "Zn", "Zn", "Zn", "Zn", "Zn", "Zn", "Zn"], "cartesian_positions_angstrom": [[-2.788, 3.456, -14.838], [-5.569, 4.001, -14.465], [-0.028, 2.488, -14.435], [-4.304, 0.93, -14.299], [-1.542, 0.514, -14.249], [-8.102, 4.713, -14.282], [-6.891, 2.018, -13.693], [-2.127, 2.296, -12.457], [-4.681, 2.666, -12.416], [-3.022, 4.894, -12.38], [-8.826, 0.852, -12.379], [-6.162, 5.27, -12.367], [-9.069, 3.574, -11.806], [-1.519, 2.66, -10.427], [-3.085, 5.33, -10.399], [-4.63, 2.673, -10.39], [-9.208, 5.313, -10.4], [-6.148, 0.007, -10.365], [-7.732, 2.673, -10.356], [-6.169, 1.792, -9.825], [-3.098, 1.774, -9.818], [-4.617, 4.442, -9.804], [-1.582, 4.458, -9.78], [-0.005, 1.739, -9.73], [-7.634, 4.456, -9.718], [-3.075, 1.774, -7.902], [-6.156, 1.776, -7.89], [-4.613, 4.436, -7.886], [-1.532, 4.435, -7.885], [-0.009, 1.77, -7.852], [-7.689, 4.441, -7.843], [-4.617, 0.885, -7.266], [-3.082, 3.545, -7.26], [-6.139, 3.543, -7.246], [-1.552, 0.885, -7.246], [-9.229, 3.55, -7.24], [-7.68, 0.896, -7.236], [-9.228, 3.551, -5.346], [-1.541, 0.884, -5.349], [-6.149, 3.55, -5.346], [-7.688, 0.89, -5.342], [-3.074, 3.548, -5.355], [-4.613, 0.888, -5.357], [-7.687, 4.439, -4.728], [-9.23, 1.774, -4.727], [-4.611, 4.44, -4.732], [-6.147, 1.776, -4.728], [-1.541, 4.437, -4.728], [-3.079, 1.774, -4.73], [-7.69, 4.44, -2.836], [-9.227, 1.776, -2.836], [-4.614, 4.44, -2.836], [-6.152, 1.776, -2.836], [-1.538, 4.44, -2.836], [-3.076, 1.776, -2.836], [-6.152, 5.327, -2.205], [-7.69, 2.664, -2.205], [-3.076, 5.327, -2.205], [-4.614, 2.664, -2.205], [0.0, 0.0, -2.205], [-1.538, 2.664, -2.205], [-6.152, 5.327, -0.312], [-7.69, 2.664, -0.312], [-3.076, 5.327, -0.312], [-4.614, 2.664, -0.312], [0.0, 0.0, -0.312], [-1.538, 2.664, -0.312], [-7.69, 4.44, 0.312], [-9.227, 1.776, 0.312], [-4.614, 4.44, 0.312], [-6.152, 1.776, 0.312], [-1.538, 4.44, 0.312], [-3.076, 1.776, 0.312], [-7.69, 4.44, 2.199], [-9.227, 1.776, 2.199], [-4.614, 4.44, 2.199], [-6.152, 1.776, 2.199], [-1.538, 4.44, 2.199], [-3.076, 1.776, 2.199], [-9.227, 3.552, 2.83], [-1.538, 0.888, 2.83], [-6.152, 3.552, 2.83], [-7.69, 0.888, 2.83], [-3.076, 3.552, 2.83], [-4.614, 0.888, 2.83], [-9.227, 3.55, 4.731], [-1.536, 0.889, 4.727], [-6.154, 3.555, 4.727], [-7.689, 0.89, 4.728], [-3.074, 3.556, 4.726], [-4.613, 0.891, 4.723], [-7.693, 4.443, 5.354], [-9.226, 1.772, 5.354], [-4.615, 4.442, 5.345], [-6.15, 1.778, 5.346], [-1.535, 4.442, 5.352], [-3.076, 1.779, 5.342], [-3.075, 1.777, 7.227], [-4.615, 4.439, 7.23], [-6.149, 1.779, 7.234], [-1.532, 4.442, 7.249], [-9.223, 1.772, 7.254], [-7.699, 4.447, 7.254], [-1.54, 2.66, 7.86], [-3.08, 5.33, 7.857], [-7.682, 2.668, 7.867], [-6.149, 5.331, 7.864], [-4.608, 2.664, 7.868], [-0.006, 5.332, 7.902], [-1.539, 2.654, 9.745], [-3.084, 5.321, 9.737], [-6.15, 0.006, 9.75], [-7.675, 2.673, 9.756], [-4.601, 2.656, 9.758], [-0.017, 0.006, 9.871], [-1.597, 4.406, 10.408], [-7.668, 4.439, 10.409], [-4.614, 4.438, 10.397], [-3.069, 1.754, 10.414], [-6.138, 1.777, 10.415], [-9.216, 1.832, 10.419], [-2.204, 3.566, 12.748], [-8.913, 2.811, 12.727], [-7.02, 4.552, 12.798], [-4.589, 4.114, 12.797], [-0.427, 0.248, 12.779], [-6.059, 1.813, 12.837], [-3.446, 1.416, 12.864], [-5.6, 0.06, 14.758], [-7.787, 1.365, 14.625], [-2.854, 5.253, 14.796], [-1.408, 2.335, 14.827], [-8.086, 3.887, 14.943], [-4.5, 2.715, 15.252], [-9.467, 5.554, 16.121], [-4.428, 5.325, 16.958], [-2.262, 1.333, 17.188], [-6.743, 1.344, 16.991], [-2.158, 3.947, 16.928], [-6.668, 4.008, 17.067], [-9.045, 2.712, 17.191], [-4.484, 2.669, 17.983], [-9.096, 5.384, 19.053], [-5.921, 5.46, 19.178], [-7.338, 2.637, 19.171], [-3.154, 5.017, 19.192], [-1.564, 2.789, 19.17], [-4.521, 2.6, 20.385], [-9.112, 2.701, 21.172], [-6.785, 4.054, 21.232], [-2.232, 3.888, 21.481], [-6.812, 1.362, 21.445], [-2.24, 1.234, 21.08], [-4.51, 5.288, 21.47], [-9.131, 5.398, 21.887]]}, "structure_relaxed_in_r2scan": {"lattice_angstrom": [[0.0, 5.327, 0.0], [-9.227, 0.0, 0.0], [-1.761, -0.975, 38.016]], "species": ["Sc", "Zn", "Zn", "Zn", "Zn", "Zn", "Zn", "Zn", "Zn", "Zn", "Zn", "Zn", "Sc", "C", "C", "C", "C", "C", "C", "Si", "Si", "Si", "Si", "Si", "Si", "C", "C", "C", "C", "C", "C", "Si", "Si", "Si", "Si", "Si", "Si", "C", "C", "C", "C", "C", "C", "Si", "Si", "Si", "Si", "Si", "Si", "C", "C", "C", "C", "C", "C", "Si", "Si", "Si", "Si", "Si", "Si", "C", "C", "C", "C", "C", "C", "Si", "Si", "Si", "Si", "Si", "Si", "C", "C", "C", "C", "C", "C", "Si", "Si", "Si", "Si", "Si", "Si", "C", "C", "C", "C", "C", "C", "Si", "Si", "Si", "Si", "Si", "Si", "C", "C", "C", "C", "C", "C", "Si", "Si", "Si", "Si", "Si", "Si", "C", "C", "C", "C", "C", "C", "Si", "Si", "Si", "Si", "Si", "Si", "Zn", "Zn", "Zn", "Zn", "Sc", "Zn", "Zn", "Zn", "Zn", "Zn", "Zn", "Zn", "Sc", "Zn", "Zn", "Zn", "Zn", "Zn", "Zn", "Zn", "Zn", "Sc", "Zn", "Zn", "Zn", "Zn", "Zn", "Zn", "Zn", "Zn", "Zn", "Zn", "Zn", "Zn"], "cartesian_positions_angstrom": [[-2.76, 3.439, -14.838], [-5.55, 4.018, -14.502], [0.004, 2.474, -14.412], [-4.332, 0.952, -14.307], [-1.467, 0.472, -14.168], [-8.05, 4.73, -14.252], [-6.87, 2.082, -13.655], [-2.178, 2.258, -12.413], [-4.678, 2.706, -12.418], [-3.05, 4.921, -12.383], [-8.68, 0.879, -12.294], [-6.085, 5.287, -12.376], [-9.119, 3.6, -11.782], [-1.524, 2.656, -10.425], [-3.086, 5.332, -10.393], [-4.636, 2.674, -10.39], [-9.204, 5.321, -10.39], [-6.149, 0.005, -10.365], [-7.739, 2.662, -10.369], [-6.168, 1.787, -9.819], [-3.107, 1.775, -9.807], [-4.619, 4.44, -9.797], [-1.588, 4.462, -9.773], [-0.01, 1.743, -9.717], [-7.63, 4.451, -9.722], [-3.08, 1.775, -7.894], [-6.163, 1.777, -7.89], [-4.616, 4.439, -7.881], [-1.538, 4.434, -7.881], [-0.015, 1.768, -7.847], [-7.692, 4.437, -7.848], [-4.623, 0.888, -7.264], [-3.087, 3.546, -7.256], [-6.143, 3.543, -7.246], [-1.557, 0.885, -7.242], [-9.233, 3.55, -7.239], [-7.685, 0.892, -7.237], [-9.232, 3.551, -5.346], [-1.545, 0.884, -5.346], [-6.152, 3.549, -5.347], [-7.692, 0.888, -5.343], [-3.077, 3.55, -5.354], [-4.617, 0.888, -5.356], [-7.69, 4.438, -4.727], [-9.231, 1.774, -4.726], [-4.615, 4.441, -4.731], [-6.151, 1.775, -4.727], [-1.543, 4.437, -4.726], [-3.082, 1.775, -4.729], [-7.69, 4.44, -2.836], [-9.227, 1.776, -2.836], [-4.614, 4.44, -2.836], [-6.152, 1.776, -2.836], [-1.538, 4.44, -2.836], [-3.076, 1.776, -2.836], [-6.152, 5.327, -2.205], [-7.69, 2.664, -2.205], [-3.076, 5.327, -2.205], [-4.614, 2.664, -2.205], [0.0, 0.0, -2.205], [-1.538, 2.664, -2.205], [-6.152, 5.327, -0.312], [-7.69, 2.664, -0.312], [-3.076, 5.327, -0.312], [-4.614, 2.664, -0.312], [0.0, 0.0, -0.312], [-1.538, 2.664, -0.312], [-7.69, 4.44, 0.312], [-9.227, 1.776, 0.312], [-4.614, 4.44, 0.312], [-6.152, 1.776, 0.312], [-1.538, 4.44, 0.312], [-3.076, 1.776, 0.312], [-7.69, 4.44, 2.199], [-9.227, 1.776, 2.199], [-4.614, 4.44, 2.199], [-6.152, 1.776, 2.199], [-1.538, 4.44, 2.199], [-3.076, 1.776, 2.199], [-9.227, 3.552, 2.83], [-1.538, 0.888, 2.83], [-6.152, 3.552, 2.83], [-7.69, 0.888, 2.83], [-3.076, 3.552, 2.83], [-4.614, 0.888, 2.83], [-9.228, 3.554, 4.731], [-1.537, 0.893, 4.727], [-6.158, 3.559, 4.728], [-7.692, 0.894, 4.727], [-3.075, 3.559, 4.726], [-4.616, 0.895, 4.722], [-7.696, 4.45, 5.354], [-9.228, 1.777, 5.354], [-4.617, 4.446, 5.343], [-6.153, 1.784, 5.346], [-1.535, 4.447, 5.35], [-3.078, 1.782, 5.343], [-3.078, 1.784, 7.228], [-4.62, 4.448, 7.226], [-6.152, 1.79, 7.232], [-1.535, 4.449, 7.248], [-9.226, 1.78, 7.256], [-7.701, 4.458, 7.258], [-1.545, 2.667, 7.861], [-3.085, 5.334, 7.852], [-7.684, 2.678, 7.87], [-6.15, 5.345, 7.863], [-4.612, 2.675, 7.866], [-0.012, 5.342, 7.903], [-1.545, 2.659, 9.749], [-3.09, 5.326, 9.73], [-6.145, 0.026, 9.75], [-7.671, 2.696, 9.762], [-4.603, 2.671, 9.756], [-0.02, 0.026, 9.896], [-1.613, 4.406, 10.397], [-7.656, 4.465, 10.406], [-4.614, 4.447, 10.405], [-3.079, 1.754, 10.413], [-6.133, 1.794, 10.424], [-9.211, 1.869, 10.422], [-2.179, 3.562, 12.789], [-8.912, 2.786, 12.809], [-7.015, 4.487, 12.781], [-4.548, 4.2, 12.795], [-0.406, 0.237, 12.626], [-6.113, 1.78, 12.825], [-3.494, 1.443, 12.814], [-5.632, 0.056, 14.752], [-7.868, 1.302, 14.616], [-2.868, 5.228, 14.75], [-1.419, 2.174, 14.777], [-7.936, 3.833, 14.969], [-4.456, 2.679, 15.247], [-9.43, 5.429, 16.173], [-4.419, 5.348, 16.956], [-2.215, 1.29, 17.158], [-6.749, 1.298, 16.982], [-2.172, 3.896, 16.896], [-6.58, 3.948, 17.124], [-9.021, 2.684, 17.185], [-4.41, 2.608, 18.005], [-9.056, 5.351, 19.059], [-5.896, 5.444, 19.205], [-7.284, 2.591, 19.188], [-3.113, 5.03, 19.209], [-1.636, 2.754, 19.184], [-4.529, 2.633, 20.429], [-9.123, 2.685, 21.154], [-6.788, 4.035, 21.25], [-2.235, 3.87, 21.551], [-6.825, 1.339, 21.447], [-2.256, 1.23, 21.141], [-4.502, 5.28, 21.484], [-9.141, 5.375, 21.922]]}}], "notes_on_the_results": {"notes": ["the search could add or remove atoms at the chemical potentials given, as if from a reservoir, and the interface energy includes what that gained; had the two crystals been their only source, with pure elements left over, the same cells would give 1.94 J/m², or less if those elements reacted in turn"]}, "run_times": ["structure search with the learned potential PET-MAD, 2 runs (155 to 205 atoms): 619 to 926 s each on 16 vCPUs (AMD EPYC).", "r²SCAN relaxation in our DFT code, 2 runs (155 to 205 atoms): 286 to 405 s each on 16 vCPUs (Intel Xeon).", "r²SCAN single point in our DFT code (205 atoms): 1,001 s on 16 vCPUs (Intel Xeon).", "r²SCAN single point in our DFT code (155 atoms): 171 s on 16 vCPUs (AMD EPYC)."]}